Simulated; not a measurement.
{"formula": "Ni(BF4)2", "space_group": "C2/c", "property": "phonon spectrum", "method": {"name": "harmonic phonons by finite displacements in r²SCAN+U+rVV10", "program": "The DFT code for the forces and phonopy 4.13 for the interpolation, with our own scripts for the force constants and sums", "known_error": "In our tests of r²SCAN on magnetic insulators, mostly with a U, the highest optical frequency at Γ, without any longitudinal shift, was typically 1% from the measured one and at worst 35% (17 crystals), and the entropy, which lacks the spins' part, up to 22% too low (4)."}, "notes": ["The force constants are from frozen waves at 6 distinct wavevectors, on a superlattice that is at least 12 Å across.", "The LO–TO splitting is from Born charges and ε∞ found by perturbation theory with PBEsol+U, on the crystal as relaxed in PBEsol+U, with a U of 6.2 eV on Ni, so the longitudinal modes and the highest frequency are less sure than the rest.", "The optical frequencies at Γ are without the shift of the longitudinal modes.", "The sums over the modes are given whether or not the crystal survives to each temperature, and leave out anharmonicity, thermal expansion and the spins' part.", "An instability between the calculated wavevectors could be missed, as could a weak one to a uniform strain.", "The Debye temperature is that of a Debye spectrum with the same mean frequency, and can lie far from the usual one, which rests on the sound waves.", "Wavevectors q are in the reciprocal axes of the conventional cell.", "The remaining notes are on the crystal's structure and ground state.", "In our tests on five chlorides and bromides, the gap in r²SCAN with a U was up to 1.5 eV too narrow. We have tested no fluoride, whose gap may be several eV too narrow.", "r²SCAN+U+rVV10 can choose the wrong magnetic order, or give one to a crystal that really has none."], "caution": "Some of these results are doubtful; see the notes after them.", "values": {"has_imaginary_modes": false, "highest_frequency_cm-1": 1331, "optical_frequencies_at_gamma_cm-1": [68, 68, 77, 93, 95, 99, 101, 107, 117, 122, 139, 139, 152, 154, 154, 185, 197, 213, 222, 234, 244, 261, 270, 275, 285, 316, 321, 325, 331, 340, 341, 428, 442, 449, 460, 489, 493, 497, 499, 502, 503, 511, 512, 575, 581, 582, 594, 753, 755, 757, 762, 901, 903, 922, 936, 972, 977, 979, 1055, 1244, 1248, 1250, 1262], "highest_longitudinal_frequency_at_gamma_cm-1": 1331, "frequencies_at_zone_boundary_cm-1": {"q = (1, 0, 0)": [37, 58, 60, 69, 73, 75, 88, 91, 98, 100, 116, 117, 125, 126, 139, 141, 150, 156, 187, 195, 209, 226, 239, 240, 262, 273, 274, 293, 316, 319, 326, 329, 341, 352, 425, 445, 446, 459, 489, 493, 498, 501, 504, 505, 511, 514, 574, 581, 592, 593, 755, 755, 757, 763, 896, 904, 932, 953, 961, 973, 981, 1105, 1248, 1249, 1250, 1291], "q = (1/2, 1/2, 1/2)": [42, 49, 52, 66, 68, 76, 85, 86, 102, 102, 109, 112, 117, 132, 143, 149, 156, 157, 187, 189, 213, 217, 229, 240, 272, 276, 290, 293, 312, 312, 327, 331, 338, 343, 438, 438, 455, 456, 493, 493, 496, 499, 501, 503, 512, 512, 582, 583, 585, 587, 755, 756, 758, 761, 895, 897, 930, 949, 985, 989, 1015, 1019, 1240, 1251, 1275, 1307], "q = (1/2, 1/2, 0)": [42, 51, 57, 58, 74, 79, 88, 91, 97, 102, 110, 116, 118, 125, 141, 147, 154, 155, 182, 195, 213, 217, 237, 244, 265, 267, 278, 289, 317, 325, 328, 335, 337, 344, 429, 445, 448, 457, 494, 494, 496, 498, 501, 503, 512, 512, 579, 581, 586, 593, 755, 757, 759, 763, 896, 909, 934, 948, 962, 969, 1001, 1053, 1242, 1258, 1264, 1312], "q = (0, 0, 1/2)": [45, 45, 55, 55, 73, 73, 84, 84, 101, 101, 114, 114, 117, 117, 150, 150, 161, 161, 197, 197, 211, 211, 231, 231, 276, 276, 291, 291, 319, 319, 326, 326, 342, 342, 434, 434, 461, 461, 492, 492, 498, 498, 503, 503, 512, 512, 579, 579, 588, 588, 754, 754, 760, 760, 914, 914, 926, 926, 973, 973, 1071, 1071, 1245, 1245, 1261, 1261], "q = (1, 0, 1/2)": [45, 45, 49, 49, 76, 76, 84, 84, 108, 108, 119, 119, 122, 122, 144, 144, 148, 148, 200, 200, 216, 216, 229, 229, 272, 272, 298, 298, 308, 308, 323, 323, 346, 346, 434, 434, 457, 457, 492, 492, 499, 499, 503, 503, 512, 512, 577, 577, 589, 589, 755, 755, 759, 759, 912, 912, 933, 933, 970, 970, 1045, 1045, 1245, 1245, 1277, 1277]}, "dispersion_cm-1": {"(ζ, 0, 0)": {"ζ = 0": [0, 0, 0, 68, 68, 77, 95, 96, 99, 101, 107, 117, 122, 139, 139, 154, 154, 156, 185, 197, 213, 223, 234, 244, 261, 270, 275, 291, 316, 321, 325, 331, 340, 341, 428, 442, 449, 460, 489, 495, 497, 499, 502, 503, 511, 512, 578, 581, 582, 594, 755, 755, 757, 762, 901, 922, 936, 971, 974, 977, 979, 1055, 1244, 1248, 1262, 1282], "ζ = 1/2*": [19, 40, 50, 65, 70, 80, 92, 93, 100, 101, 110, 118, 119, 126, 144, 148, 152, 157, 188, 194, 210, 226, 236, 242, 262, 271, 274, 292, 318, 320, 322, 330, 341, 347, 426, 443, 448, 459, 491, 492, 496, 500, 502, 505, 512, 512, 576, 580, 587, 594, 755, 755, 757, 762, 910, 915, 923, 963, 968, 972, 981, 1082, 1246, 1248, 1257, 1285], "ζ = 1": [37, 58, 60, 69, 73, 75, 88, 91, 98, 100, 116, 117, 125, 126, 139, 141, 150, 156, 187, 195, 209, 226, 239, 240, 262, 273, 274, 293, 316, 319, 326, 329, 341, 352, 425, 445, 446, 459, 489, 493, 498, 501, 504, 505, 511, 514, 574, 581, 592, 593, 755, 755, 757, 763, 896, 904, 932, 953, 961, 973, 981, 1105, 1248, 1249, 1250, 1291]}, "(0, ζ, 0)": {"ζ = 0": [0, 0, 0, 68, 68, 77, 93, 95, 99, 101, 107, 117, 122, 139, 139, 152, 154, 157, 185, 197, 213, 221, 234, 247, 261, 270, 275, 285, 316, 325, 331, 332, 341, 342, 428, 442, 449, 460, 489, 493, 497, 499, 503, 503, 511, 512, 575, 581, 592, 594, 753, 757, 762, 764, 901, 903, 922, 953, 972, 977, 979, 1055, 1244, 1251, 1262, 1331], "ζ = 1/2*": [35, 49, 53, 69, 70, 79, 83, 95, 98, 102, 107, 112, 121, 129, 140, 147, 153, 154, 181, 195, 213, 216, 237, 246, 266, 266, 277, 290, 317, 325, 329, 333, 338, 344, 429, 445, 448, 457, 494, 494, 494, 500, 501, 503, 512, 512, 577, 582, 587, 593, 754, 757, 758, 764, 893, 895, 943, 945, 961, 972, 997, 1058, 1244, 1246, 1270, 1319], "ζ = 1": [37, 58, 60, 69, 73, 75, 88, 91, 98, 100, 116, 117, 125, 126, 139, 141, 150, 156, 187, 195, 209, 226, 239, 240, 262, 273, 274, 293, 316, 319, 326, 329, 341, 352, 425, 445, 446, 459, 489, 493, 498, 501, 504, 505, 511, 514, 574, 581, 592, 593, 755, 755, 757, 763, 896, 904, 932, 953, 961, 973, 981, 1105, 1248, 1249, 1250, 1291]}, "(0, 0, ζ)": {"ζ = 0": [0, 0, 0, 68, 68, 77, 94, 95, 99, 101, 107, 117, 122, 139, 139, 152, 154, 154, 185, 197, 213, 222, 234, 244, 270, 273, 275, 305, 316, 321, 325, 331, 340, 341, 428, 442, 460, 466, 489, 495, 497, 499, 502, 503, 511, 512, 577, 581, 582, 594, 753, 755, 757, 762, 901, 920, 922, 936, 977, 979, 1055, 1091, 1244, 1248, 1256, 1262], "ζ = 1/4*": [23, 29, 40, 67, 68, 76, 83, 96, 100, 100, 108, 117, 117, 127, 149, 151, 156, 158, 190, 199, 206, 224, 228, 240, 273, 275, 276, 307, 310, 323, 325, 329, 341, 342, 430, 440, 460, 465, 490, 494, 497, 498, 502, 503, 511, 512, 578, 581, 584, 592, 754, 755, 758, 761, 905, 920, 921, 933, 975, 976, 1059, 1084, 1244, 1247, 1258, 1261], "ζ = 1/2": [45, 45, 55, 55, 73, 73, 84, 84, 101, 101, 114, 114, 117, 117, 150, 150, 161, 161, 197, 197, 211, 211, 231, 231, 276, 276, 291, 291, 319, 319, 326, 326, 342, 342, 434, 434, 461, 461, 492, 492, 498, 498, 503, 503, 512, 512, 579, 579, 588, 588, 754, 754, 760, 760, 914, 914, 926, 926, 973, 973, 1071, 1071, 1245, 1245, 1261, 1261]}}, "density_of_states": {"bin_width_cm-1": 100, "percent_of_modes": [13, 17, 12, 9, 12, 12, 0, 6, 1, 9, 2, 0, 5, 1]}, "mean_frequency_cm-1": 456, "mean_frequency_by_element_cm-1": {"Ni": 217, "B": 893, "F": 376}, "debye_temperature_of_the_mean_frequency_K": 875, "widest_gap_cm-1": 159, "branch_groups": [{"branches": 18, "range_cm-1": [0, 162], "kinetic_energy_percent": {"F": 80, "Ni": 14}}, {"branches": 6, "range_cm-1": [180, 247], "kinetic_energy_percent": {"F": 87}}, {"branches": 10, "range_cm-1": [261, 352], "kinetic_energy_percent": {"F": 70, "Ni": 28}}, {"branches": 4, "range_cm-1": [425, 475], "kinetic_energy_percent": {"F": 93}}, {"branches": 8, "range_cm-1": [489, 515], "kinetic_energy_percent": {"F": 93}}, {"branches": 4, "range_cm-1": [574, 594], "kinetic_energy_percent": {"F": 93}}, {"branches": 4, "range_cm-1": [753, 764], "kinetic_energy_percent": {"F": 97}}, {"branches": 8, "range_cm-1": [893, 1124], "kinetic_energy_percent": {"B": 80, "F": 20}}, {"branches": 4, "range_cm-1": [1240, 1331], "kinetic_energy_percent": {"B": 76, "F": 24}}], "zero_point_energy_meV_per_atom": 84.8, "vibrational_free_energy_meV_per_atom": {"50 K": 84, "100 K": 82, "200 K": 72, "298 K": 55, "600 K": -30, "1000 K": -195}, "vibrational_entropy_J_per_K_mol_atoms": {"50 K": 2.3, "100 K": 6.3, "200 K": 13.7, "298 K": 19.7, "600 K": 33.4, "1000 K": 45.1}, "isochoric_heat_capacity_J_per_K_mol_atoms": {"50 K": 3.9, "100 K": 7.9, "200 K": 13.5, "298 K": 17.0, "600 K": 21.8, "1000 K": 23.6}, "isochoric_specific_heat_at_298_K_J_per_g_K": 0.803, "mean_on_site_force_constant_N_per_m": {"Ni": 228, "B": 589, "F": 239}, "rms_displacement_along_one_axis_at_298_K_Å": null, "rms_displacement_along_one_axis_at_0_K_Å": null, "rms_displacement_by_axis_at_298_K_Å": null}, "structure": {"cell": {"a": 11.914, "b": 6.277, "c": 8.919, "beta": 130.27}, "sites": [["Ni", "4e", 0, 0.0021, 0.25], ["B", "8f", 0.0944, 0.2526, 0.543], ["F", "8f", 0.051, 0.2352, 0.1449], ["F", "8f", 0.0852, 0.2235, 0.6928], ["F", "8f", 0.1658, 0.0712, 0.5392], ["F", "8f", 0.1591, 0.4375, 0.5639]], "relaxed_in": "r²SCAN+U+rVV10 (U = 2.4 eV on Ni)", "starting_structure": "a calculated one from the Alexandria database"}, "ground_state": {"method": "r²SCAN+U+rVV10", "program": "dft", "energy_above_hull_meV_per_atom": 18, "magnetic_order": "ferromagnetic", "kind_of_order_is_decided_in_this_method": false}, "notes_on_the_results": {"notes": ["No mode is imaginary at the wavevectors that were calculated. Between them the interpolation dips to 6i cm⁻¹ in a few modes, which is probably its own error. Calculated directly at q = (1/3, 0, −1/6), where it gave 6i, the lowest mode is 15 cm⁻¹.", "The zone's boundary is listed only where a wave doubles the cell. The softest mode there has 65% of its kinetic energy on F and 26% on Ni, and moves the atoms mostly along b.", "The displacements are unsettled and may be far off, and the sums at 50 to 200 K are less sure than the rest, since they rest on the longest waves, which the interpolation makes too soft.", "The forces are those of its calculated ferromagnetic order at 0 K.", "The dispersion's lines are in the reciprocal axes of the conventional cell, and run from Γ up to the wave that doubles the primitive cell. A point with * is interpolated, which is least sure for the lowest branches, and can make a real mode imaginary. At ζ = 0 the longitudinal modes have their shift for that direction. Here the interpolation may well make the lowest modes too soft.", "The remaining notes are on the crystal's structure and ground state.", "The magnetic order is undecided, since the lowest states are too close to rank with confidence.", "The gap depends on the order: in r²SCAN+U+rVV10 and on the same k-points, another state, with opposed spins and no net moment, has a gap that is 0.08 eV wider."]}, "run_times": {"this_property": ["r²SCAN+U+rVV10 single point, 170 runs (spin-polarised): from 12 s (22 atoms, 48 k-points) to 2.4 min (132 atoms, 12 k-points) on 16 vCPUs, summing to 1.8 h.", "PBEsol+U single point (22 atoms, 45 k-points, spin-polarised): 12 s on 4 vCPUs (AMD EPYC).", "PBEsol+U relaxation, 3 runs (22 atoms, spin-polarised): from 9 s (36 k-points, 2 steps) to 22 s (45 k-points, 12 steps) on 16 vCPUs (AMD EPYC), summing to 46 s.", "PBEsol+U single point with band energies, 2 runs (22 atoms, 120 k-points, spin-polarised): 16 s (bands at 58 k-points) and 22 s (bands at 77 k-points) on 16 vCPUs (AMD EPYC).", "PBEsol+U DFPT permittivity and Born charges with their ground state (22 atoms, 36 k-points, further k-points of its own for the field's response, spin-polarised): 54 s on 16 vCPUs (AMD EPYC).", "phonopy, phonon spectrum and thermal properties from given force constants (22 atoms): 14 s on 4 vCPUs (AMD EPYC).", "phonopy, phonon density of states from given force constants (22 atoms): 7 s on 4 vCPUs (AMD EPYC).", "phonopy, phonon dispersion from given force constants (22 atoms): 3 s on 4 vCPUs (AMD EPYC).", "Together these used 29 vCPU-hours."]}}